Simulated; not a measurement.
{"formula": "ScFeC2", "space_group": "P4/nmm", "property": "magnetocrystalline anisotropy and orbital moments", "method": {"name": "r²SCAN with spin–orbit coupling, in the projected form, by second variation, summed by tetrahedra", "program": "dft", "known_error": "On 20 ferromagnetic metals in our tests, given their measured structures and orders, it had the measured easy direction for 16 and the anisotropy constant within a factor of two for 10, but another order can reverse its sign. r²SCAN has no unique form for spins that can tilt. On 60 random magnets with small cells, in the DFT code but with smearing, older PAW data and coarser k-meshes, the spin–orbit part in its multicollinear form, which we trust less, differed from the projected form's by a median of 21%, and had the other sign for 6. In the projected form, second variation came within 10% of self-consistent runs for 56 of the 58 of those that had both."}, "notes": ["The anisotropy is for 0 K, and includes the dipolar energy. We haven't tested the orbital moments against measurements.", "An element's sites are numbered as they come in the structure.", "The remaining notes are on the crystal's structure and ground state.", "r²SCAN puts the magnetic metals Cr, Fe and Co too low in energy beside many of their compounds, so one that has been made can seem unstable, most of all where that element is among its competing phases.", "r²SCAN can give a metal moments that are too large, or that the real one lacks, and can choose the wrong order."], "caution": "The crystal's structure or ground state is in some doubt; see the notes after the results.", "values": {"anisotropy_constant_MJ_per_m3": 0.14, "anisotropy_energy_meV_per_magnetic_atom": 0.035, "easy_axis": "c", "direction_is_clear_of_the_k_point_error": true, "orbital_moments_μB": {"spins along c": {"Sc": -0.001, "Fe": 0.04}, "spins along a": {"Sc": -0.002, "Fe": 0.036}}}, "structure": {"origin_choice": 2, "cell": {"a": 3.328, "c": 7.491}, "sites": [["Sc", "2c", 0.25, 0.25, 0.3484], ["Fe", "2a", 0.75, 0.25, 0], ["C", "2c", 0.25, 0.25, 0.6421], ["C", "2c", 0.25, 0.25, 0.8266]], "relaxed_in": "r²SCAN", "starting_structure": "a calculated one from the Materials Project"}, "ground_state": {"method": "r²SCAN", "program": "dft", "energy_above_hull_meV_per_atom": 38, "magnetic_order": "antiferromagnetic"}, "notes_on_the_results": {"notes": ["In the calculated order, spins are parallel out to 7.44 Å, and opposed in all of the Fe–Fe pairs at 7.49 Å and in all at 7.85 Å. The real crystal's pattern can be another.", "Spin–orbit coupling is added to the collinear state by second variation. In r²SCAN the spin moments within atomic spheres are Sc ±0.05, Fe ±2.13, C2 ±0.06 μB.", "The easy axis is c. Spins at right angles to it, along a, cost 0.0354 meV per magnetic atom more, so K = 0.137 MJ/m³, to within about 0.015 from the k-points and how they are summed.", "In meV per magnetic atom, the energy along a less that along c is made of +0.166 from spin–orbit coupling in second variation with smearing, −0.004 from removing the smearing and −0.127 from the dipolar fields between the atoms (without a sample's shape). Half the change in each element's spin–orbit energy is Sc −0.002, Fe +0.168, C +0.000. That splits what two elements cause together equally between them, and would add up to the first part if second order were exact.", "Orbital moments are means over a site's atoms, projected on orthogonalised (Löwdin) atomic orbitals, in second variation, and positive where parallel to the atom's spin.", "The dipolar part is summed over the spin density of the run without spin–orbit coupling. It leaves out each atom's field on itself, taking an atom to be all the points that lie nearest to it.", "In its projected form, r²SCAN sees the spin density only along the direction that is being tested, so a tilt of the spins away from that direction has no exchange field.", "The finest k-mesh has 2,904 points. The directions' energies are summed on it by tetrahedra, which have no smearing but converge more slowly with the k-mesh. The density, the spin and orbital moments and the elements' shares have a Gaussian smearing of 0.1 eV. The PAW data and the cutoff, of 561 eV, are the defaults of the DFT code.", "The remaining notes are on the crystal's structure and ground state.", "Learned potentials relaxed some other structures of this formula and put them higher, and DFT didn't calculate them, so one may still be lower."]}, "run_times": {"this_property": ["r²SCAN single point (16 atoms, 363 k-points, spin-polarised): 20 s on 4 vCPUs (Intel Xeon).", "NumPy and SciPy, dipolar sum over the spin density: 8 s on 4 vCPUs (Intel Xeon).", "r²SCAN single point with force-theorem magnetic anisotropy, continued from the converged state (16 atoms, 363 k-points, 2,904-point k-mesh for the non-self-consistent bands, spin-polarised): 5.4 min on 4 vCPUs (Intel Xeon).", "Together these used 23 vCPU-minutes."]}}